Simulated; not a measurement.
{"film": "amorphous In–Ga–Zn oxide (In:Ga:Zn = 1:1:2)", "defect": "one H in an oxygen vacancy", "method": "Plane-wave PAW DFT in VASP 6.6.1, with the potentials In_d, Ga_d_GW, Zn, O and H, at 450 eV, in a periodic amorphous cell of about 72 metal atoms, made self-consistent at the one k-point (¼, ¼, ¼). Each run begins with a rough one in PBEsol, which in a charged cell gives a BRMIX warning, as it starts from neutral atoms. Every run is a single point at a structure that r²SCAN relaxed in our DFT code, in a cell that a learned potential had quenched. A defect's structure is a minimum from a search about one site. It needn't be the lowest there, nor its charge the stable one. The cell has one defect for about 100 O, and a uniform background cancels any charge. Its O are matched to the perfect film's by the least movement, which also names any vacant site, and a distance from the defect is from the nearest of that site and its H. r²SCAN and LAK are meta-GGAs, and HSE06 is a screened hybrid. A quadrupole coupling, as NMR sees it, is C_Q = eQV_zz/h, where V_zz is the largest principal value in size of the electric field gradient at the nucleus, with the atoms at rest and no spin. η is that tensor's asymmetry, from 0 to 1, and near 1 the sign of C_Q means little. Q is 2.85783 for ²H, −25.58 for ¹⁷O, 772 for ¹¹⁵In, 107 for ⁷¹Ga and 122 for ⁶⁷Zn, in mb (Pyykkö, Mol. Phys. 116, 1328, 2018), the last good to 8%. The cores are frozen, so their polarisation is left out. The atoms described are any H, any hydroxyl's O, the nearest metal to any H on metal and, where electrons are trapped, the nearby metal or pair of metals whose spheres gain most s electrons in r²SCAN. Beside an H, those must also match the metals that hold the electrons in our DFT code. If that leaves no O or no metal, the most changed one is added, which is that within 4 Å whose 1s level the defect moves most, up or down. In, Ga and Zn count as bonded to O within 2.65, 2.35 and 2.5 Å, and to H within 2.45, 2.2 and 2.25, and H to O within 1.3.", "film's_making": "The film is modelled by 8 cubic, periodic and stoichiometric cells of 162 atoms, with no surface and no hydrogen of their own. A learned potential cooled each from a melt, at 30 K/ps from 1,900 to 700 K, at no pressure. Most compositions were cooled more slowly, but those like this one then tend to crystallise. r²SCAN relaxed the cells to zero pressure, though a cube keeps a shear stress of about 1 GPa, and aged them: it put a vacancy (neutral, and +2) or a proton at each O, or a hydride beside each metal atom, relaxed, undid that and relaxed again, and kept any form that was over 0.04 eV lower with no O–O or metal–metal bond. A wider search can still find lower ones. A sputtered or ALD film isn't made so, and its structure may differ.", "known_errors": "Against PySCF's r²SCAN with all electrons in 11 small molecules, the gradients at In, Ga and Zn were on average 10 to 12% too small with the usual potentials, and 2 to 4% with semicore ones, which free the next s and p shells. With either they were about 4% too small at O, and 3% too large at H. In four cells of amorphous InGaZnO₄, semicore potentials raised In's by 10%, Ga's by 9% and Zn's by 4%. No value here is corrected for that. In five defects' cells with the usual potentials, a cutoff of 600 eV or four k-points moved an element's in r²SCAN by under 1% on average. No larger cell was tried, and no second code has repeated a film.", "lab_check": "Against seven measured couplings of Zn, Ga and O in crystalline oxides and hydroxides, r²SCAN's median miss was 20%, which misses our bar of 15%, LAK's 20% and HSE06's 18%. r²SCAN's were 20 to 26% too small at three Ga, 43% at the one Zn, and up to 17% too large at three O. With semicore potentials, which we tried afterwards, its median miss was 18%. We found none at In or H, or in a film.", "series": "Quadrupole couplings: single H atoms in oxygen vacancies in amorphous In–Ga–Zn oxide (In:Ga:Zn = 1:1:2)", "cell": {"name": "cell 4, site 85", "atoms_with_no_defect": "In18 Ga18 Zn36 O90", "side_Å": 12.73, "film's_density_g/cm³": 5.67}, "charge": "−1", "hydrogen_is": "H on metal", "metals_about_the_vacant_site_in_the_perfect_film": "GaZn2", "atoms_within_4_Å_of_the_defect_or_described_below,_by_their_numbers_in_this_cell,_xyz_in_Å": "the vacant site: 0.30 0.34 0.17; H 161: 0.00 0.00 0.00; Ga 20: -0.31 -0.71 1.47; Zn 39: -0.06 -0.58 -1.61; O 154: -0.37 0.69 2.64; Zn 67: 2.81 1.01 0.47; O 86: 0.99 -1.97 1.70; O 136: -2.08 -1.24 1.51; O 121: 1.76 -1.00 -2.08; O 146: -1.70 -1.54 -1.86; O 74: -0.03 0.75 -3.09; Zn 68: -1.81 1.94 2.00; Zn 70: -2.29 -2.25 -0.12; O 109: 2.36 2.49 1.59; O 132: 2.82 2.14 -1.13; O 141: 3.61 -0.61 0.20; Zn 54: 0.92 3.83 1.11; O 96: -0.79 3.92 0.32; O 113: -1.07 -3.81 0.39", "about_this_form": ["A wider search in r²SCAN has since found a lower form at this site and charge.", "In r²SCAN this form's highest filled level lies over the conduction edge or within 0.3 eV of it, so in a larger cell the band may take its electrons.", "Its H is bonded as at charge +1, and metals nearby trap the two further electrons. Except in Ga-rich films with no In, such forms nearly always lie over their site's form at +1 in HSE06, even with the Fermi level at the conduction edge.", "The film doesn't go back once this defect is undone, so its changes include a lasting rearrangement."], "nuclei": [{"nucleus": "²H of atom 161", "is": "an H on metal", "neighbours_(and_how_many_O_each_metal_has)": "Ga at 1.67 Å (3 O), Zn at 1.71 Å (3 O); nearest O at 2.75 and 2.78 Å", "C_Q_MHz": {"r²SCAN": 0.075, "LAK": 0.077, "HSE06": 0.077}, "η": {"r²SCAN": 0.26, "LAK": 0.26, "HSE06": 0.26}}, {"nucleus": "¹⁷O of atom 141", "is": "the most changed O within 4 Å", "neighbours_(and_how_many_O_each_metal_has)": "Zn at 1.83 Å (3 O), Ga at 1.85 Å (4 O), Zn at 1.95 Å (5 O)", "from_the_defect_Å": 3.45, "in_the_perfect_film": "Ga at 1.83 Å (4 O), Zn at 1.94 Å (4 O), Zn at 1.94 Å (5 O)", "moved_from_there_Å": 0.26, "in_the_perfect_film_in_r²SCAN": {"C_Q_MHz": 4.91, "η": 0.58}, "C_Q_MHz": {"r²SCAN": 4.58, "LAK": 4.29, "HSE06": 4.7}, "η": {"r²SCAN": 0.49, "LAK": 0.5, "HSE06": 0.49}}, {"nucleus": "⁷¹Ga of atom 20", "is": "the nearest metal to an H on metal", "neighbours": "O at 1.82, 1.83 and 1.85 Å; H at 1.67 Å; nearest metal Zn at 2.97 Å", "from_the_defect_Å": 1.67, "in_the_perfect_film": "O at 1.82, 1.82, 1.87 and 1.88 Å; nearest metal Zn at 3.02 Å", "moved_from_there_Å": 0.13, "in_the_perfect_film_in_r²SCAN": {"C_Q_MHz": -14.5, "η": 0.73}, "C_Q_MHz": {"r²SCAN": -11.6, "LAK": -11.5, "HSE06": -12.3}, "η": {"r²SCAN": 0.89, "LAK": 0.89, "HSE06": 0.94}}, {"nucleus": "⁶⁷Zn of atom 68", "is": "a metal with a share of the trapped electrons", "neighbours": "O at 1.94 and 2.01 Å; nearest metal Zn at 2.50 Å", "from_the_defect_Å": 3.21, "in_the_perfect_film": "O at 1.91, 1.95, 2.00 and 2.09 Å; nearest metal Zn at 2.95 Å", "moved_from_there_Å": 1.51, "s_electrons_gained_in_r²SCAN": 0.14, "in_the_perfect_film_in_r²SCAN": {"C_Q_MHz": 26.3, "η": 0.51}, "C_Q_MHz": {"r²SCAN": 37.3, "LAK": 38.1, "HSE06": 38.3}, "η": {"r²SCAN": 0.49, "LAK": 0.51, "HSE06": 0.52}}], "other_atoms_within_4_Å": {"columns": "the atom (and its neighbours), its distance from the defect in Å, C_Q in MHz in the perfect film in r²SCAN, the same here in r²SCAN, LAK and HSE06, and η here in r²SCAN", "rows": ["Zn 39 (3 O and 1 H, was 4 O) 1.71 22.5 -22.3 -22.5 -23.2 0.67", "O 154 (Ga2Zn) 2.57 5.90 5.45 5.03 5.68 0.34", "Zn 67 (3 O, was 4 O) 2.62 18.5 47.7 48.3 48.8 0.66", "O 86 (InGa2) 2.78 6.09 5.86 5.51 6.06 0.66", "O 136 (InGaZn2) 2.85 -2.92 -3.11 -2.97 -3.29 0.21", "O 121 (InGaZn2) 2.90 1.90 2.33 2.24 2.37 0.56", "O 146 (GaZn2) 2.96 4.86 4.76 4.42 4.96 0.67", "O 74 (InGaZn2) 3.18 3.59 3.61 3.41 3.78 0.84", "Zn 70 (4 O) 3.21 -14.9 16.0 16.3 16.4 0.61", "O 109 (InZn3) 3.29 -1.46 1.98 1.89 1.92 0.58", "O 132 (In2Zn2) 3.36 -1.85 2.46 2.39 2.47 0.11", "Zn 54 (4 O) 3.67 -24.6 26.9 27.4 27.5 0.75", "O 96 (InZn2) 3.74 2.82 2.87 2.74 3.10 0.79", "O 113 (GaZn3) 3.98 -3.20 -3.30 -3.18 -3.39 0.85"]}, "run_times": ["r²SCAN ground state, with core levels and field gradients, in VASP, 2 runs (162 atoms): 545 to 636 s each on 16 vCPUs (Intel Xeon).", "LAK ground state, with core levels and field gradients, in VASP (162 atoms): 784 s on 16 vCPUs (AMD EPYC).", "HSE06 ground state, with core levels and field gradients, in VASP (162 atoms): 2,470 s on 16 vCPUs (AMD EPYC)."]}